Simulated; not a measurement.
{"formula": "NdCl3·6H2O", "space_group": "P2/c", "property": "Bader charges", "method": {"name": "r²SCAN+rVV10, with Bader's analysis of the density", "program": "our DFT code", "known_error": "In our tests on ten compounds of lanthanides with 4f in the core, our DFT code's charge on the lanthanide was 0.03 to 0.08 e higher than VASP's, and no other element's differed by more."}, "notes": ["A Bader charge is not an oxidation state: in a salt it's usually smaller, and in an alloy it also counts how the atoms share the space.", "Our own script averages the atoms' charges, and gives any maximum of the density on a bond between two like atoms of a non-metal or metalloid to those atoms.", "The remaining notes are on the crystal's structure and ground state.", "Nd is calculated as trivalent, with its 4f electrons held in the core, so their moment and levels are left out. Its PAW file is pslibrary's, regenerated with an added f projector that was set by agreement with VASP.", "The gap in r²SCAN+rVV10 is usually too narrow, but the 4f levels that are left out, above all Pr's and Tb's, can really lie inside a wide gap, and make the real one narrower still."], "structure": {"cell": {"a": 7.934, "b": 6.482, "c": 12.067, "beta": 127.47}, "sites": [["Nd", "2e", 0, 0.1491, 0.25], ["O", "4g", 0.0564, 0.4236, 0.1387], ["O", "4g", 0.273, 0.0448, 0.2229], ["O", "4g", 0.338, 0.3076, 0.441], ["H", "4g", 0.0298, 0.4505, 0.8931], ["H", "4g", 0.1992, 0.4697, 0.176], ["H", "4g", 0.2584, 0.0899, 0.1399], ["H", "4g", 0.3342, 0.093, 0.7428], ["H", "4g", 0.3767, 0.3472, 0.5319], ["H", "4g", 0.4704, 0.2589, 0.4608], ["Cl", "2f", 0.5, 0.6175, 0.25], ["Cl", "4g", 0.2065, 0.1734, 0.9489]], "relaxed_in": "r²SCAN+rVV10", "starting_structure": "a measured one from the Crystallography Open Database"}, "values": {"mean_charges_e": {"Nd": 2.34, "O": -1.25, "H": 0.62, "Cl": -0.74}, "mean_basin_volumes_Å3": {"Nd": 16.4, "O": 17.6, "H": 2.1, "Cl": 33.0}}, "ground_state": {"method": "r²SCAN+rVV10", "program": "our DFT code", "energy_above_hull_meV_per_atom": 0, "magnetic_order_without_4f_moments": "none"}, "run_times": {"this_property": ["Our DFT code, r²SCAN+rVV10 single point with Bader charges (44 atoms, 72 k-points): 24 s on 16 vCPUs (AMD EPYC)."]}}